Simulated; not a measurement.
{"formula": "Na2C2O4", "space_group": "P2_1/c", "property": "phonon spectrum", "method": {"name": "harmonic phonons by finite displacements in r²SCAN", "program": "The DFT code for the forces and phonopy 4.13 for the interpolation, with our own scripts for the force constants and sums", "known_error": "In our tests of r²SCAN on insulators without moments, the highest optical frequency at Γ, without any longitudinal shift, was typically 1.3% from the measured one (91 crystals) and the entropy at 298 K 1.2% (62), with nine in ten within about 6 and 4%, but one soft polar mode was 30% too low."}, "notes": ["The force constants are from frozen waves at 8 distinct wavevectors, on a superlattice that is at least 6 Å across.", "The LO–TO splitting is from Born charges and ε∞ found by perturbation theory with r²SCAN.", "The optical frequencies at Γ are without the shift of the longitudinal modes.", "On a superlattice under 10 Å across the displacements may be off by 5% or more, since it has few of the long waves on which they rest.", "The sums over the modes are given whether or not the crystal survives to each temperature, and leave out anharmonicity and thermal expansion.", "An instability between the calculated wavevectors could be missed, as could a weak one to a uniform strain.", "The Debye temperature is that of a Debye spectrum with the same mean frequency, and can lie far from the usual one, which rests on the sound waves.", "The dispersion's lines are in the reciprocal axes of the conventional cell, and run from Γ up to the wave that doubles the primitive cell. A point with * is interpolated, which is least sure for the lowest branches, and can make a real mode imaginary. At ζ = 0 the longitudinal modes have their shift for that direction. On a superlattice under 10 Å across, a low mode with * can be off by half or more, as one was in our test of HfVGe.", "Wavevectors q are in the reciprocal axes of the conventional cell.", "The remaining notes are on the crystal's structure and ground state.", "The gap in r²SCAN is typically 20 to 30% too narrow, by our tests."], "caution": "The crystal's structure or ground state is in some doubt; see the notes after the results.", "structure": {"cell": {"a": 3.435, "b": 5.245, "c": 10.347, "beta": 92.44}, "sites": [["Na", "4e", 0.2005, 0.0565, 0.1439], ["C", "4e", 0.3851, 0.0429, 0.4361], ["O", "4e", 0.2752, 0.2292, 0.9301], ["O", "4e", 0.3276, 0.6224, 0.8496]], "relaxed_in": "r²SCAN", "starting_structure": "a measured one from the Crystallography Open Database"}, "values": {"has_imaginary_modes": false, "highest_frequency_cm-1": 1742, "optical_frequencies_at_gamma_cm-1": [61, 71, 95, 97, 125, 132, 137, 143, 146, 150, 158, 166, 172, 173, 174, 201, 227, 227, 231, 239, 258, 266, 269, 359, 363, 476, 478, 495, 499, 577, 583, 771, 780, 873, 873, 882, 885, 1335, 1362, 1443, 1444, 1627, 1642, 1654, 1658], "highest_longitudinal_frequency_at_gamma_cm-1": 1742, "frequencies_at_zone_boundary_cm-1": {"q = (0, 0, 1/2)": [37, 37, 48, 48, 83, 83, 108, 108, 134, 134, 145, 145, 152, 152, 167, 167, 174, 174, 212, 212, 235, 235, 268, 268, 277, 277, 362, 362, 477, 477, 499, 499, 580, 580, 783, 783, 873, 873, 883, 883, 1362, 1362, 1444, 1444, 1633, 1633, 1666, 1666], "q = (0, 1/2, 0)": [55, 55, 101, 101, 113, 113, 120, 120, 129, 129, 153, 153, 168, 168, 175, 175, 183, 183, 203, 203, 228, 228, 243, 243, 276, 276, 361, 361, 475, 475, 496, 496, 581, 581, 776, 776, 873, 873, 883, 883, 1343, 1343, 1444, 1444, 1650, 1650, 1723, 1723], "q = (0, 1/2, 1/2)": [56, 56, 101, 101, 114, 114, 116, 116, 129, 129, 156, 156, 171, 171, 175, 175, 179, 179, 215, 215, 216, 216, 253, 253, 267, 267, 362, 362, 475, 475, 496, 496, 581, 581, 776, 776, 873, 873, 883, 883, 1343, 1343, 1444, 1444, 1653, 1653, 1719, 1719], "q = (1/2, 0, 1/2)": [89, 89, 117, 117, 130, 130, 147, 147, 163, 163, 166, 166, 178, 178, 187, 187, 206, 206, 218, 218, 232, 232, 248, 248, 270, 270, 361, 361, 475, 475, 528, 528, 579, 579, 770, 770, 872, 872, 883, 883, 1340, 1340, 1444, 1444, 1600, 1600, 1624, 1624], "q = (1/2, 0, 0)": [95, 100, 102, 119, 132, 140, 144, 150, 150, 155, 170, 170, 172, 183, 193, 196, 198, 200, 210, 223, 227, 231, 251, 252, 267, 275, 358, 363, 474, 476, 526, 530, 578, 579, 769, 771, 872, 872, 882, 883, 1339, 1342, 1444, 1445, 1599, 1600, 1623, 1626], "q = (1/2, 1/2, 0)": [108, 108, 115, 115, 131, 131, 140, 140, 151, 151, 163, 163, 177, 177, 185, 185, 197, 197, 223, 223, 231, 231, 248, 248, 271, 271, 360, 360, 475, 475, 527, 527, 582, 582, 769, 769, 872, 872, 882, 882, 1336, 1336, 1444, 1444, 1620, 1620, 1637, 1637], "q = (1/2, 1/2, 1/2)": [110, 110, 120, 120, 124, 124, 142, 142, 145, 145, 170, 170, 171, 171, 181, 181, 206, 206, 223, 223, 231, 231, 248, 248, 271, 271, 360, 360, 475, 475, 527, 527, 582, 582, 769, 769, 872, 872, 882, 882, 1336, 1336, 1444, 1444, 1621, 1621, 1637, 1637]}, "dispersion_cm-1": {"(ζ, 0, 0)": {"ζ = 0": [0, 0, 0, 61, 71, 95, 97, 125, 132, 137, 143, 146, 158, 167, 172, 173, 173, 188, 201, 227, 231, 234, 239, 258, 269, 288, 359, 363, 476, 478, 499, 522, 577, 583, 778, 780, 873, 873, 882, 885, 1348, 1362, 1443, 1444, 1627, 1642, 1655, 1658], "ζ = 1/4*": [63, 71, 88, 102, 106, 117, 127, 129, 140, 148, 155, 160, 162, 173, 185, 186, 192, 193, 215, 216, 226, 237, 243, 248, 274, 281, 360, 360, 475, 477, 518, 524, 578, 579, 773, 774, 874, 874, 882, 882, 1343, 1349, 1444, 1444, 1614, 1621, 1638, 1641], "ζ = 1/2": [95, 100, 102, 119, 132, 140, 144, 150, 150, 155, 170, 170, 172, 183, 193, 196, 198, 200, 210, 223, 227, 231, 251, 252, 267, 275, 358, 363, 474, 476, 526, 530, 578, 579, 769, 771, 872, 872, 882, 883, 1339, 1342, 1444, 1445, 1599, 1600, 1623, 1626]}, "(0, ζ, 0)": {"ζ = 0": [0, 0, 0, 61, 71, 95, 97, 125, 137, 142, 143, 146, 150, 166, 167, 172, 174, 180, 201, 227, 227, 231, 239, 258, 266, 326, 359, 363, 476, 478, 495, 500, 577, 583, 771, 783, 873, 873, 882, 885, 1335, 1367, 1443, 1444, 1627, 1654, 1658, 1742], "ζ = 1/4*": [34, 55, 62, 96, 98, 110, 117, 121, 134, 135, 140, 147, 156, 157, 166, 172, 179, 182, 205, 210, 222, 235, 244, 248, 272, 310, 359, 362, 476, 476, 495, 498, 579, 581, 773, 780, 873, 873, 882, 883, 1338, 1355, 1444, 1444, 1638, 1652, 1689, 1738], "ζ = 1/2": [55, 55, 101, 101, 113, 113, 120, 120, 129, 129, 153, 153, 168, 168, 175, 175, 183, 183, 203, 203, 228, 228, 243, 243, 276, 276, 361, 361, 475, 475, 496, 496, 581, 581, 776, 776, 873, 873, 883, 883, 1343, 1343, 1444, 1444, 1650, 1650, 1723, 1723]}, "(0, 0, ζ)": {"ζ = 0": [0, 0, 0, 61, 75, 95, 97, 125, 132, 137, 143, 146, 153, 158, 167, 172, 173, 174, 201, 227, 231, 239, 258, 265, 269, 288, 359, 364, 476, 478, 499, 499, 577, 583, 780, 785, 873, 873, 882, 885, 1362, 1362, 1443, 1444, 1627, 1642, 1658, 1671], "ζ = 1/4*": [19, 24, 46, 54, 66, 95, 101, 122, 127, 140, 143, 146, 152, 157, 162, 171, 174, 174, 204, 223, 232, 238, 264, 266, 270, 285, 360, 364, 476, 478, 499, 499, 578, 582, 781, 784, 873, 873, 882, 884, 1362, 1362, 1443, 1444, 1629, 1639, 1661, 1670], "ζ = 1/2": [37, 37, 48, 48, 83, 83, 108, 108, 134, 134, 145, 145, 152, 152, 167, 167, 174, 174, 212, 212, 235, 235, 268, 268, 277, 277, 362, 362, 477, 477, 499, 499, 580, 580, 783, 783, 873, 873, 883, 883, 1362, 1362, 1444, 1444, 1633, 1633, 1666, 1666]}}, "density_of_states": {"bin_width_cm-1": 100, "percent_of_modes": [6, 31, 18, 4, 5, 8, 0, 4, 8, 0, 0, 0, 0, 4, 4, 0, 8, 1]}, "mean_frequency_cm-1": 532, "mean_frequency_by_element_cm-1": {"Na": 191, "C": 958, "O": 489}, "debye_temperature_of_the_mean_frequency_K": 1020, "widest_gap_cm-1": 450, "branch_groups": [{"branches": 26, "range_cm-1": [0, 326], "kinetic_energy_percent": {"O": 46, "Na": 46}}, {"branches": 2, "range_cm-1": [357, 364], "kinetic_energy_percent": {"O": 91}}, {"branches": 2, "range_cm-1": [474, 479], "kinetic_energy_percent": {"O": 88, "C": 10}}, {"branches": 2, "range_cm-1": [495, 531], "kinetic_energy_percent": {"C": 69, "O": 31}}, {"branches": 2, "range_cm-1": [577, 583], "kinetic_energy_percent": {"O": 81, "C": 18}}, {"branches": 2, "range_cm-1": [769, 789], "kinetic_energy_percent": {"O": 72, "C": 28}}, {"branches": 4, "range_cm-1": [872, 885], "kinetic_energy_percent": {"C": 59, "O": 41}}, {"branches": 2, "range_cm-1": [1335, 1371], "kinetic_energy_percent": {"O": 56, "C": 44}}, {"branches": 2, "range_cm-1": [1443, 1445], "kinetic_energy_percent": {"C": 60, "O": 40}}, {"branches": 4, "range_cm-1": [1599, 1742], "kinetic_energy_percent": {"C": 72, "O": 28}}], "zero_point_energy_meV_per_atom": 98.9, "vibrational_free_energy_meV_per_atom": {"50 K": 99, "100 K": 97, "200 K": 87, "298 K": 71, "600 K": -12, "1000 K": -170}, "vibrational_entropy_J_per_K_mol_atoms": {"50 K": 1.3, "100 K": 5.4, "200 K": 13.2, "298 K": 19.2, "600 K": 32.3, "1000 K": 43.6}, "isochoric_heat_capacity_J_per_K_mol_atoms": {"50 K": 3.3, "100 K": 8.6, "200 K": 13.8, "298 K": 16.5, "600 K": 20.8, "1000 K": 23.0}, "isochoric_specific_heat_at_298_K_J_per_g_K": 0.983, "mean_on_site_force_constant_N_per_m": {"Na": 56, "C": 860, "O": 415}, "rms_displacement_along_one_axis_at_298_K_Å": {"Na": 0.126, "C": 0.102, "O": 0.127}, "rms_displacement_along_one_axis_at_0_K_Å": {"Na": 0.067, "C": 0.056, "O": 0.068}, "rms_displacement_by_axis_at_298_K_Å": {"Na": {"a": 0.136, "b": 0.12, "c": 0.123}, "C": {"a": 0.109, "b": 0.101, "c": 0.096}, "O": {"a": 0.149, "b": 0.114, "c": 0.118}}}, "measured": ["Measured: heat capacity 130 J/(mol K), or 16.25 J/(K·mol of atoms) (281 K, quoted from the NIST WebBook).", "Measured: heat capacity 130 J/(mol K) (281 K, quoted from the NIST WebBook).", "Measured: highest zone-centre phonon 1643 cm⁻¹ (Raman microprobe)."], "ground_state": {"method": "r²SCAN", "program": "dft", "energy_above_hull_meV_per_atom": 22, "magnetic_order": "none"}, "notes_on_the_results": {"notes": ["The zone's boundary is listed only where a wave doubles the cell. The softest mode there has 47% of its kinetic energy on O, 36% on Na and 17% on C, and moves the atoms mostly along a.", "The remaining notes are on the crystal's structure and ground state.", "Learned potentials relaxed some other structures of this formula and put them higher, and DFT didn't calculate them, so one may still be lower."]}, "run_times": {"this_property": ["r²SCAN single point, 25 runs (16 atoms, 64 k-points): 13 to 17 s each on 4 vCPUs (AMD EPYC), summing to 6.2 min.", "r²SCAN single point, 84 runs (32 atoms, 32 k-points): 6 to 12 s each on 16 vCPUs (AMD EPYC), summing to 12 min.", "r²SCAN DFPT permittivity and Born charges with their ground state (16 atoms, 56 k-points, further k-points of its own for the field's response): 9 s on 16 vCPUs (AMD EPYC).", "phonopy, phonon spectrum and thermal properties from given force constants (16 atoms): 6 s on 4 vCPUs (AMD EPYC).", "phonopy, phonon density of states from given force constants (16 atoms): 3 s on 4 vCPUs (AMD EPYC).", "phonopy, phonon dispersion from given force constants (16 atoms): 2 s on 4 vCPUs (AMD EPYC).", "Together these used 3.7 vCPU-hours."]}}